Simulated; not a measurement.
{"formula": "Be3WN4", "space_group": "Pmn2_1", "property": "refractive index and optical absorption", "method": {"name": "r²SCAN by independent particles, moved to HSE06's gap, without excitons, local fields, phonons or spin–orbit coupling", "program": "dft", "known_error": "In our tests on 54 crystals with direct gaps over 1.2 eV, it missed the refractive index measured below the gap by 3% on average, while Abbe numbers were about a quarter too high, and absorption near the edge was often only half the measured."}, "notes": ["If p, d or f levels of W form a band edge, spin–orbit coupling mixes them, which can brighten a weak or forbidden transition, though not one that parity forbids.", "Coordinates of k are in the reciprocal axes of the conventional cell.", "The remaining notes are on the crystal's structure and ground state.", "The gap in r²SCAN is typically 20 to 30% too narrow, by our tests."], "caution": "Some of these results are doubtful; see the notes after them.", "structure": {"cell": {"a": 5.927, "b": 5.119, "c": 4.691}, "sites": [["Be", "2a", 0, 0.1847, 0], ["Be", "4b", 0.248, 0.3398, 0.4988], ["W", "2a", 0, 0.8352, 0.4933], ["N", "2a", 0, 0.1823, 0.3742], ["N", "2a", 0, 0.836, 0.8894], ["N", "4b", 0.241, 0.3397, 0.8735]], "relaxed_in": "r²SCAN", "starting_structure": "a guess, made by putting other elements into another crystal's structure, and relaxing or resizing it with learned potentials"}, "values": {"refractive_index_at_long_wavelengths": 2.45, "electronic_permittivity": 5.99, "refractive_index_at_589_nm": 2.53, "refractive_index_at_589_nm_by_polarisation": {"along a": 2.5, "along b": 2.51, "along c": 2.58}, "birefringence_at_long_wavelengths": 0.073, "birefringence_at_589_nm": 0.083, "abbe_number": 25, "onset_of_direct_absorption_at_1_per_μm_eV": 4.55, "onset_above_band_gap_eV": 0.43, "onset_of_direct_absorption_at_10_per_μm_eV": 4.83, "direct_absorption_at_589_nm_per_μm": 0, "efficiency_of_an_ideal_solar_cell_0.5_μm_thick_by_direct_absorption_percent": 0.0}, "ground_state": {"method": "r²SCAN", "program": "dft", "energy_above_hull_meV_per_atom": 0, "magnetic_order": "none"}, "notes_on_the_results": {"notes": ["Every transition is moved up by 0.81 eV, which makes the least direct gap 4.48 eV, as in HSE06. The band gap in HSE06 is 4.11 eV, and without phonons nothing is absorbed between the two.", "The transition across r²SCAN's least direct gap, at a point near k = (0, 0.29, 0), is weak: its Kane energy 2|p|²/m is 0.01 eV, as a mean over polarisations (0.03 along a, 0.00 along b and 0.00 along c). The first transition at that point whose mean Kane energy is 1 eV or more lies 1.35 eV higher.", "The polarisations' onsets lie close together: their spread, from where one reaches 1 per μm to where all do, is 0.07 eV.", "Up to 11 eV, the mean ε₂, smoothed by 0.1 eV, has peaks of 9.0 at 5.4 eV and 11 at 7.5 eV.", "Spin–orbit coupling, which is left out, narrows the least direct gap by 0.07 eV, and may move the onsets by as much.", "The onsets share the error of HSE06's gap. In our tests on crystals other than halides to which it gave 4 to 6 eV, HSE06 missed 14 measured band gaps by 0.4 eV on average, nearly always too narrow, and 28 edges of absorption by as much, either way."]}, "run_times": {"this_property": ["HSE06 single point with band energies (16 atoms, 32 k-points, bands at 7 k-points): 12 s on 16 vCPUs (AMD EPYC).", "r²SCAN single point with independent-particle optics (16 atoms, 120 k-points, 60-point k-mesh for the optics, 87 bands, k·p interpolation between the k-points): 22 s on 4 vCPUs (AMD EPYC).", "r²SCAN single point with independent-particle optics (16 atoms, 120 k-points, 1 k-point for the optics, 34 empty bands): 12 s on 4 vCPUs (AMD EPYC).", "Together these used 5.5 vCPU-minutes."]}}